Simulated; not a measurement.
{"series": "desorption of a radical, as the reaction changes (crystal: InAs; face: (111)B-2×2; cover of the other sites: none; other atom's group: nothing; at a surface As adatom)", "what_changes": "the reaction", "about": "These values are gathered from the members' own records, and the series may have further members that aren't given here. A pair of members is compared in the methods that have both. The methods disagree on it if two put it in opposite orders, each by more than any stated margin, and it's otherwise too close to tell if one is within that margin. Signs are counted likewise. A percentage is null where the mean size is within the margin. Agreement between methods doesn't show that they're right.", "quantities": [{"quantity": "the desorption energy, in eV", "methods_and_checks": ["Plane-wave PAW DFT on slabs in the DFT code, with no zero-point terms. A learned potential proposed the structures, r²SCAN+rVV10 converged them, and any other method is a single point on those. Too few measurements were found to check this sort of step. Against the measured barrier to methyl's desorption from GaAs(001), whose face and coverage needn't be ours, r²SCAN+rVV10 was 0.37 eV too low (19% of its size). On the same structures the error was 0.26 eV (13%) in HSE06-D3(BJ), 0.36 eV (18%) in rev-vdW-DF2, 0.74 eV (38%) in RPBE. RPBE has no dispersion term, so can put a state that dispersion binds, as it does a large adsorbed molecule, far too high. The methods' agreement is therefore also counted without it."], "members": [{"member": "CH₃* → CH₃(g)", "r²SCAN+rVV10": 0.92, "HSE06-D3(BJ)": 1.01, "rev-vdW-DF2": 1.02, "RPBE": 0.74}, {"member": "Cl* → Cl(g)", "r²SCAN+rVV10": 1.62, "HSE06-D3(BJ)": 1.55, "rev-vdW-DF2": 1.69, "RPBE": 1.44}, {"member": "C₂H₅* → C₂H₅(g)", "r²SCAN+rVV10": 0.84, "HSE06-D3(BJ)": 0.94, "rev-vdW-DF2": 0.94, "RPBE": 0.54}, {"member": "H* → H(g)", "note": "Its own record lists a doubt.", "r²SCAN+rVV10": 1.37, "HSE06-D3(BJ)": 1.27, "rev-vdW-DF2": 1.4, "RPBE": 1.22}], "agreement": {"margin": 0.03, "all methods but RPBE": {"on_each_member's_sign": {"agree": 4, "disagree": 0}, "on_each_pair's_order": {"agree": 6, "disagree": 0}}, "all methods": {"on_each_member's_sign": {"agree": 4, "disagree": 0}, "on_each_pair's_order": {"agree": 6, "disagree": 0}}, "HSE06-D3(BJ) against r²SCAN+rVV10": {"on_each_member's_sign": {"agree": 4, "disagree": 0}, "on_each_pair's_order": {"agree": 6, "disagree": 0}, "mean_difference": 0.005, "mean_absolute_difference_as_percent_of_the_mean_size": 7.6, "mean_absolute_difference_in_changes_between_members_as_percent_of_their_mean_size": 27.2}, "rev-vdW-DF2 against r²SCAN+rVV10": {"on_each_member's_sign": {"agree": 4, "disagree": 0}, "on_each_pair's_order": {"agree": 6, "disagree": 0}, "mean_difference": 0.075, "mean_absolute_difference_as_percent_of_the_mean_size": 6.3, "mean_absolute_difference_in_changes_between_members_as_percent_of_their_mean_size": 8.6}, "RPBE against r²SCAN+rVV10": {"on_each_member's_sign": {"agree": 4, "disagree": 0}, "on_each_pair's_order": {"agree": 6, "disagree": 0}, "mean_difference": -0.203, "mean_absolute_difference_as_percent_of_the_mean_size": 17.1, "mean_absolute_difference_in_changes_between_members_as_percent_of_their_mean_size": 16.1}}}]}